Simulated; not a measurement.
{"material": "amorphous Ta₀.₆Ti₀.₄O₂.₃ on GaAs", "family": "amorphous insulators on silicon, germanium and other cubic channels", "design": {"channel": "GaAs", "host": "Ta", "guest": "Ti", "share": 0.4, "nitrogen": 0}, "what": "one cell of amorphous Ta₀.₆Ti₀.₄O₂.₃", "formula": "Ta18Ti12O69", "method": "Quenched from the melt with the learned potential PET-MAD, which also gave the vibrations, and relaxed with its cell in r²SCAN (our DFT code). The gap with vibrations is from one snapshot, so its difference from the gap at rest is noisy. A gap is at Γ. It passes over one filled level for every 20 anions, and up to as many empty ones that are spread over fewer than ten atoms. The optical permittivity is from r²SCAN in VASP.", "check_against_measurements": {"summary": "This method failed its check, against internal photoemission from one group on 12 channels and photoemission from seven groups on silicon. Between channels, a change in the insulator's conduction edge over the channel's valence edge was 0.68 eV off (root mean square), where 0.5 was allowed and predicting no change gives 0.70. A change of insulator was 0.69 eV off for electrons, against 0.64, and 0.87 for holes, against 0.92. Without silica, both were about twice as far off as predicting no change. Against internal photoemission, the conduction edges of insulators other than silica lay 0.5 eV too low on silicon, on average, and 0.5 eV too high on germanium. Barriers for holes were 0.7 eV too high on average, and Al₂O₃'s and HfO₂'s on silicon 0.9 to 2.3 eV too high. Nine of the alloy channels weren't compared, SiGe among them. The channel's gap, which the barrier for electrons subtracts, is unchecked, as are the density, the permittivity and the bonds.", "properties": {}}, "caveats": ["By our own rule, a cell is partly crystallised if its cations' strongest Bragg peak is over half a perfect crystal's. Glassy ones have 0.15 to 0.4 of it, and some lie between.", "The hybrid's gaps of these glasses can miss those of real films by about 2 eV either way. Silica's is 9.9 eV against a measured 8.9 (Afanas'ev and Stesmans, 2000)."], "quench_ps": 14.4, "partly_crystallised": false, "density_g_cm3": 5.398, "optical_permittivity_zz": 3.938, "gap_ev": {"r2scan": 3.696, "hse06": 4.888, "dielectric_dependent_pbe0": 5.695, "dielectric_dependent_pbe0_with_vibrations": 5.433}, "cations": {"Ta": {"anions_around": 5.444, "median_bond_angstrom": 1.949}, "Ti": {"anions_around": 5.0, "median_bond_angstrom": 1.874}}, "largest_force_left_ev_angstrom": 0.034, "structure_from_learned_potential": {"lattice_angstrom": [[11.477, 0.0, 0.0], [0.0, 11.477, 0.0], [0.0, 0.0, 11.477]], "sites_fractional": [["O", 0.2039, 0.2811, 0.8959], ["Ti", 0.8602, 0.7688, 0.8399], ["O", 0.1034, 0.4501, 0.748], ["O", 0.505, 0.0805, 0.9456], ["Ti", 0.289, 0.6311, 0.1757], ["O", 0.2387, 0.9229, 0.2653], ["O", 0.3843, 0.7457, 0.2033], ["Ti", 0.0633, 0.9643, 0.9753], ["O", 0.5605, 0.8569, 0.296], ["O", 0.3515, 0.4349, 0.787], ["Ta", 0.8278, 0.6335, 0.5125], ["O", 0.8958, 0.8672, 0.9586], ["O", 0.989, 0.3583, 0.9049], ["O", 0.4907, 0.0637, 0.2768], ["O", 0.0931, 0.9305, 0.5734], ["Ta", 0.3285, 0.7086, 0.87], ["Ta", 0.6531, 0.7117, 0.2695], ["Ta", 0.1126, 0.6323, 0.4117], ["O", 0.5486, 0.9625, 0.73], ["Ta", 0.4269, 0.0111, 0.818], ["O", 0.093, 0.9177, 0.8256], ["O", 0.0799, 0.2868, 0.1168], ["O", 0.4868, 0.7563, 0.6281], ["Ta", 0.0973, 0.2711, 0.7713], ["O", 0.1419, 0.7037, 0.2358], ["O", 0.8083, 0.2439, 0.0228], ["O", 0.279, 0.6396, 0.0098], ["O", 0.7576, 0.9876, 0.2535], ["O", 0.7133, 0.5676, 0.2113], ["O", 0.6079, 0.9542, 0.4961], ["O", 0.1381, 0.1221, 0.695], ["O", 0.4104, 0.961, 0.1039], ["Ta", 0.9336, 0.3395, 0.0643], ["O", 0.2612, 0.5645, 0.3444], ["O", 0.3753, 0.908, 0.4378], ["O", 0.904, 0.8492, 0.713], ["O", 0.2984, 0.1647, 0.1879], ["O", 0.7083, 0.7319, 0.831], ["O", 0.9107, 0.4979, 0.0924], ["O", 0.7617, 0.7362, 0.3794], ["Ti", 0.2111, 0.2142, 0.0621], ["Ta", 0.8572, 0.4913, 0.2585], ["Ta", 0.2568, 0.4868, 0.6551], ["O", 0.4361, 0.1914, 0.5446], ["O", 0.6596, 0.161, 0.4097], ["O", 0.2272, 0.0937, 0.4756], ["Ti", 0.6009, 0.6744, 0.7265], ["O", 0.373, 0.1678, 0.7742], ["Ta", 0.9362, 0.4846, 0.7824], ["Ti", 0.3856, 0.3034, 0.8655], ["O", 0.9415, 0.3061, 0.6946], ["O", 0.9729, 0.7024, 0.4807], ["O", 0.2603, 0.6397, 0.7376], ["O", 0.9766, 0.1256, 0.8333], ["O", 0.5302, 0.6292, 0.364], ["O", 0.8755, 0.0705, 0.6391], ["O", 0.7841, 0.433, 0.8283], ["Ti", 0.854, 0.1803, 0.7452], ["Ta", 0.4743, 0.9055, 0.5725], ["O", 0.5919, 0.5191, 0.7229], ["O", 0.3429, 0.876, 0.8673], ["O", 0.5428, 0.3299, 0.8778], ["Ta", 0.1917, 0.9311, 0.4334], ["O", 0.9769, 0.9903, 0.1215], ["O", 0.4791, 0.6755, 0.8544], ["O", 0.374, 0.2577, 0.0212], ["O", 0.6511, 0.3161, 0.6166], ["Ta", 0.8149, 0.9109, 0.1151], ["O", 0.1985, 0.7663, 0.4598], ["O", 0.1426, 0.5351, 0.5384], ["O", 0.3696, 0.4884, 0.5334], ["O", 0.8677, 0.3347, 0.2327], ["O", 0.9194, 0.789, 0.1904], ["O", 0.1374, 0.8508, 0.0494], ["Ti", 0.4017, 0.9017, 0.2498], ["O", 0.3453, 0.9922, 0.6529], ["Ta", 0.0101, 0.9803, 0.6977], ["O", 0.2219, 0.3084, 0.6455], ["Ti", 0.6789, 0.1612, 0.9809], ["O", 0.9447, 0.6297, 0.8534], ["O", 0.1723, 0.0789, 0.9983], ["O", 0.7335, 0.0197, 0.0134], ["O", 0.7088, 0.6919, 0.6052], ["O", 0.3976, 0.5083, 0.2002], ["Ti", 0.2823, 0.1498, 0.6076], ["Ta", 0.4459, 0.1238, 0.1184], ["Ti", 0.63, 0.0098, 0.3434], ["Ta", 0.567, 0.2628, 0.4888], ["O", 0.7926, 0.5048, 0.4193], ["Ta", 0.0673, 0.8538, 0.2039], ["O", 0.7004, 0.7914, 0.1278], ["O", 0.5932, 0.1986, 0.1131], ["O", 0.5125, 0.3715, 0.3786], ["O", 0.0024, 0.5406, 0.3173], ["O", 0.0469, 0.9291, 0.3517], ["Ta", 0.422, 0.5111, 0.3647], ["O", 0.8929, 0.5389, 0.6357], ["Ti", 0.6484, 0.3788, 0.77], ["O", 0.7114, 0.1963, 0.8156]]}, "structure_after_r2scan": {"lattice_angstrom": [[11.413, -0.113, 0.024], [-0.113, 11.544, 0.018], [0.024, 0.018, 11.526]], "sites_fractional": [["O", 0.1994, 0.2796, 0.8949], ["Ti", 0.8623, 0.7677, 0.841], ["O", 0.1037, 0.4494, 0.7475], ["O", 0.5025, 0.0798, 0.9444], ["Ti", 0.2905, 0.6301, 0.1772], ["O", 0.2416, 0.9204, 0.269], ["O", 0.3874, 0.7449, 0.2057], ["Ti", 0.0662, 0.958, 0.9791], ["O", 0.5632, 0.86, 0.2978], ["O", 0.3501, 0.4342, 0.787], ["Ta", 0.8266, 0.6308, 0.5113], ["O", 0.8976, 0.8648, 0.9618], ["O", 0.9869, 0.3633, 0.9052], ["O", 0.491, 0.0631, 0.2741], ["O", 0.0941, 0.9295, 0.5761], ["Ta", 0.3288, 0.707, 0.8711], ["Ta", 0.6507, 0.7123, 0.2711], ["Ta", 0.1131, 0.629, 0.4128], ["O", 0.5487, 0.9648, 0.7308], ["Ta", 0.424, 0.0107, 0.8162], ["O", 0.0899, 0.9229, 0.8265], ["O", 0.0775, 0.2851, 0.1155], ["O", 0.4896, 0.7588, 0.6288], ["Ta", 0.0952, 0.2715, 0.7696], ["O", 0.1423, 0.7033, 0.2382], ["O", 0.8104, 0.242, 0.0207], ["O", 0.2799, 0.6392, 0.0119], ["O", 0.76, 0.9899, 0.2521], ["O", 0.7105, 0.5706, 0.212], ["O", 0.6115, 0.9587, 0.4959], ["O", 0.1366, 0.1234, 0.6919], ["O", 0.4092, 0.9594, 0.1043], ["Ta", 0.9334, 0.3412, 0.0643], ["O", 0.2603, 0.5637, 0.3444], ["O", 0.3776, 0.9075, 0.4403], ["O", 0.9016, 0.8505, 0.7147], ["O", 0.2973, 0.1637, 0.186], ["O", 0.7099, 0.7295, 0.8326], ["O", 0.9126, 0.4999, 0.0929], ["O", 0.7599, 0.7354, 0.3803], ["Ti", 0.2094, 0.2125, 0.0614], ["Ta", 0.8545, 0.4931, 0.256], ["Ta", 0.2571, 0.487, 0.6561], ["O", 0.4383, 0.1959, 0.5457], ["O", 0.659, 0.165, 0.4065], ["O", 0.2301, 0.0916, 0.4756], ["Ti", 0.6016, 0.6755, 0.7263], ["O", 0.3696, 0.1669, 0.7741], ["Ta", 0.9363, 0.4853, 0.781], ["Ti", 0.3834, 0.3018, 0.8634], ["O", 0.9397, 0.3083, 0.6938], ["O", 0.9724, 0.7005, 0.4789], ["O", 0.2614, 0.6377, 0.7385], ["O", 0.9747, 0.1326, 0.8295], ["O", 0.5285, 0.6327, 0.3694], ["O", 0.8756, 0.0699, 0.6378], ["O", 0.7829, 0.4332, 0.8296], ["Ti", 0.8507, 0.1812, 0.7415], ["Ta", 0.4785, 0.9076, 0.5741], ["O", 0.5893, 0.5203, 0.7205], ["O", 0.3408, 0.8737, 0.865], ["O", 0.5415, 0.3289, 0.8718], ["Ta", 0.1943, 0.9279, 0.4366], ["O", 0.9815, 0.9873, 0.1244], ["O", 0.4799, 0.676, 0.8549], ["O", 0.3725, 0.2554, 0.0187], ["O", 0.6562, 0.3177, 0.6156], ["Ta", 0.816, 0.9107, 0.1157], ["O", 0.1985, 0.764, 0.4622], ["O", 0.1414, 0.5343, 0.54], ["O", 0.3697, 0.4911, 0.5338], ["O", 0.8597, 0.3377, 0.2303], ["O", 0.9181, 0.7877, 0.193], ["O", 0.1397, 0.847, 0.0523], ["Ti", 0.4044, 0.9013, 0.2512], ["O", 0.3472, 0.9937, 0.6513], ["Ta", 0.0088, 0.9826, 0.6969], ["O", 0.2216, 0.3089, 0.6434], ["Ti", 0.6805, 0.1567, 0.9793], ["O", 0.947, 0.6305, 0.85], ["O", 0.1748, 0.0769, 0.9975], ["O", 0.7354, 0.017, 0.0132], ["O", 0.7108, 0.6919, 0.6061], ["O", 0.3985, 0.5102, 0.202], ["Ti", 0.2827, 0.1504, 0.607], ["Ta", 0.4446, 0.1219, 0.1154], ["Ti", 0.6321, 0.0132, 0.3421], ["Ta", 0.5703, 0.2667, 0.4873], ["O", 0.7878, 0.5039, 0.4181], ["Ta", 0.0678, 0.8509, 0.2078], ["O", 0.6988, 0.7936, 0.129], ["O", 0.593, 0.1976, 0.1092], ["O", 0.5146, 0.376, 0.3799], ["O", 0.0015, 0.5369, 0.3187], ["O", 0.049, 0.9266, 0.3543], ["Ta", 0.4218, 0.512, 0.3668], ["O", 0.8898, 0.5368, 0.6348], ["Ti", 0.6471, 0.3827, 0.7663], ["O", 0.7098, 0.1916, 0.816]]}, "run_times": ["r²SCAN and HSE06 on the channel's crystal in our DFT code (8 atoms): 46 s on 16 vCPUs (Intel Xeon).", "melt, quench and vibrations of the glass with PET-MAD, 6 runs (99 atoms): 1,526 to 2,087 s each on 4 vCPUs (AMD EPYC).", "r²SCAN relaxation of the glass in our DFT code, 6 runs (99 atoms): 142 to 1,364 s each on 16 vCPUs (AMD EPYC, Intel Xeon).", "levels of the glass in our DFT code, once with HSE06 and twice with dielectric-dependent PBE0, 6 runs (99 atoms): 264 to 452 s each on 16 vCPUs (AMD EPYC, Intel Xeon).", "melt and quench of the insulator on the channel with PET-MAD, 10 runs (232 atoms): 645 to 1,286 s each on 16 vCPUs (AMD EPYC, Intel Xeon).", "r²SCAN relaxation of the stack in our DFT code, 10 runs (232 atoms): 216 to 870 s each on 16 vCPUs (AMD EPYC, Intel Xeon)."]}